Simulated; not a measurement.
{"formula": "Dy5C2Br9", "space_group": "P2_1/c", "property": "Bader charges", "method": {"name": "r²SCAN+rVV10, with Bader's analysis of the density", "program": "our DFT code", "known_error": "In our tests on ten compounds of lanthanides with 4f in the core, our DFT code's charge on the lanthanide was 0.03 to 0.08 e higher than VASP's, and no other element's differed by more."}, "notes": ["Sites are numbered by element in the order of the structure's list, and are given only where an element's atoms differ by 0.05 e or more.", "A Bader charge is not an oxidation state: in a salt it's usually smaller, and in an alloy it also counts how the atoms share the space.", "Our own script averages the atoms' charges, and gives any maximum of the density on a bond between two like atoms of a non-metal or metalloid to those atoms.", "The remaining notes are on the crystal's structure and ground state.", "Dy is calculated as trivalent, with its 4f electrons held in the core, so their moment and levels are left out. Its PAW file is pslibrary's, regenerated with an added f projector that was set by agreement with VASP.", "Dy is really divalent in salts such as its diiodide, but is held trivalent here. So this crystal may really lie above a mixture that holds Dy²⁺."], "caution": "The crystal's structure or ground state is in some doubt; see the notes after the results.", "values": {"mean_charges_e": {"Dy": 1.86, "C": -1.48, "Br": -0.7}, "charges_of_unlike_sites_e": {"Dy1": 1.88, "Dy2": 1.86, "Dy3": 1.83, "Dy4": 1.87, "Dy5": 1.87, "Br1": -0.75, "Br2": -0.68, "Br3": -0.74, "Br4": -0.68, "Br5": -0.73, "Br6": -0.7, "Br7": -0.72, "Br8": -0.68, "Br9": -0.68}, "mean_basin_volumes_Å3": {"Dy": 16.0, "C": 14.8, "Br": 37.1}}, "structure": {"cell": {"a": 9.702, "b": 16.26, "c": 13.202, "beta": 121.04}, "sites": [["Dy", "4e", -0.0005, 0.0557, 0.2628], ["Dy", "4e", 0.0106, 0.6635, 0.7228], ["Dy", "4e", 0.165, 0.0437, 0.037], ["Dy", "4e", 0.2225, 0.6858, 0.5548], ["Dy", "4e", 0.3655, 0.5572, 0.8137], ["C", "4e", 0.072, 0.5303, 0.67], ["C", "4e", 0.1304, 0.5885, 0.6196], ["Br", "4e", 0.0856, 0.1975, 0.1692], ["Br", "4e", 0.0954, 0.0695, 0.6487], ["Br", "4e", 0.1039, 0.6914, 0.1414], ["Br", "4e", 0.2904, 0.1777, 0.9682], ["Br", "4e", 0.3104, 0.6829, 0.9403], ["Br", "4e", 0.3133, 0.5659, 0.4434], ["Br", "4e", 0.3156, 0.0592, 0.4603], ["Br", "4e", 0.4786, 0.0672, 0.2398], ["Br", "4e", 0.4809, 0.1814, 0.7446]], "relaxed_in": "r²SCAN+rVV10", "starting_structure": "a measured one from the Crystallography Open Database"}, "ground_state": {"method": "r²SCAN+rVV10", "program": "our DFT code", "energy_above_hull_meV_per_atom": 0, "magnetic_order_without_4f_moments": "none"}, "notes_on_the_results": {"notes": ["The remaining notes are on the crystal's structure and ground state.", "At its size, the gap in r²SCAN+rVV10 is typically 20 to 40% too narrow, by our tests, and can be under half the real one."]}, "run_times": {"this_property": ["Our DFT code, r²SCAN+rVV10 single point with Bader charges (64 atoms, 24 k-points): 90 s on 16 vCPUs (AMD EPYC)."]}}